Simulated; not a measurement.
{"series": "elimination from an adsorbed fragment, as the face changes (reaction: SiH₂Cl* + H* → SiH₂* + HCl(g); crystal: 4H-SiC; cover of the other sites: H)", "what_changes": "the face", "about": "These values are gathered from the members' own records, and the series may have further members that aren't given here. A pair of members is compared in the methods that have both. The methods disagree on it if two put it in opposite orders, each by more than any stated margin, and it's otherwise too close to tell if one is within that margin. Signs are counted likewise. A percentage is null where the mean size is within the margin. Agreement between methods doesn't show that they're right.", "quantities": [{"quantity": "the largest rise on the whole way from the reactants to the products, any desorption included, in eV", "methods_and_checks": [{"for": ["(000-1) with bilayer steps, at two neighbouring atoms of a step's edge (Si–SiH₂Cl and Si–H)"], "about": "Plane-wave PAW DFT on slabs in the DFT code, with no zero-point terms. A learned potential proposed the structures, r²SCAN+rVV10 converged them, and any other method is a single point on those. This sort of step hasn't been checked against measurements. Where 17 of our saddles' energies from the gas were set against experiments, mostly for small molecules on silicon and metals, r²SCAN+rVV10 was off by 0.38 eV on average (70% of their mean size), and too low in 16. On the same structures the error was 0.30 eV (55%) in rev-vdW-DF2, 0.28 eV (51%) in RPBE. RPBE has no dispersion term, so can put a state that dispersion binds, as it does a large adsorbed molecule, far too high. The methods' agreement is therefore also counted without it. A value “on a cluster” is a hybrid's on the slab, corrected to the named method on a cluster that is cut from it, and so isn't independent of that hybrid's."}, {"for": ["(0001) with bilayer steps, at two neighbouring atoms of a step's edge (C–SiH₂Cl and C–H)"], "about": "Plane-wave PAW DFT on slabs in the DFT code, with no zero-point terms. A learned potential proposed the structures, r²SCAN+rVV10 converged them, and any other method is a single point on those. This sort of step hasn't been checked against measurements. Where 17 of our saddles' energies from the gas were set against experiments, mostly for small molecules on silicon and metals, r²SCAN+rVV10 was off by 0.38 eV on average (70% of their mean size), and too low in 16. On the same structures the error was 0.30 eV (55%) in rev-vdW-DF2, 0.28 eV (51%) in RPBE. RPBE has no dispersion term, so can put a state that dispersion binds, as it does a large adsorbed molecule, far too high. The methods' agreement is therefore also counted without it."}], "members": [{"member": "(000-1) with bilayer steps, at two neighbouring atoms of a step's edge (Si–SiH₂Cl and Si–H)", "r²SCAN+rVV10": 2.59, "CCSD(T) on a cluster": 2.96, "HSE06-D3(BJ)": 2.61, "rev-vdW-DF2": 2.42, "RPBE": 2.48, "ωB97M-V": 2.94}, {"member": "(0001) with bilayer steps, at two neighbouring atoms of a step's edge (C–SiH₂Cl and C–H)", "note": "Its own record lists a doubt. One of its bonds parts where no saddle was located, so its value may be too low.", "r²SCAN+rVV10": 3.42, "HSE06-D3(BJ)": 3.42, "rev-vdW-DF2": 3.19, "RPBE": 3.13, "ωB97M-V": 3.65}], "agreement": {"margin": 0.03, "all methods but CCSD(T) on a cluster and RPBE": {"on_each_member's_sign": {"agree": 2, "disagree": 0}, "on_each_pair's_order": {"agree": 1, "disagree": 0}}, "all methods": {"on_each_member's_sign": {"agree": 2, "disagree": 0}, "on_each_pair's_order": {"agree": 1, "disagree": 0}}, "HSE06-D3(BJ) against r²SCAN+rVV10": {"on_each_member's_sign": {"agree": 2, "disagree": 0}, "on_each_pair's_order": {"agree": 1, "disagree": 0}, "mean_difference": 0.01, "mean_absolute_difference_as_percent_of_the_mean_size": 0.3, "mean_absolute_difference_in_changes_between_members_as_percent_of_their_mean_size": 2.4}, "rev-vdW-DF2 against r²SCAN+rVV10": {"on_each_member's_sign": {"agree": 2, "disagree": 0}, "on_each_pair's_order": {"agree": 1, "disagree": 0}, "mean_difference": -0.2, "mean_absolute_difference_as_percent_of_the_mean_size": 6.7, "mean_absolute_difference_in_changes_between_members_as_percent_of_their_mean_size": 7.2}, "ωB97M-V against r²SCAN+rVV10": {"on_each_member's_sign": {"agree": 2, "disagree": 0}, "on_each_pair's_order": {"agree": 1, "disagree": 0}, "mean_difference": 0.29, "mean_absolute_difference_as_percent_of_the_mean_size": 9.7, "mean_absolute_difference_in_changes_between_members_as_percent_of_their_mean_size": 14.5}, "RPBE against r²SCAN+rVV10": {"on_each_member's_sign": {"agree": 2, "disagree": 0}, "on_each_pair's_order": {"agree": 1, "disagree": 0}, "mean_difference": -0.2, "mean_absolute_difference_as_percent_of_the_mean_size": 6.7, "mean_absolute_difference_in_changes_between_members_as_percent_of_their_mean_size": 21.7}}}, {"quantity": "the reaction energy, in eV", "methods_and_checks": [{"for": ["(000-1) with bilayer steps, at two neighbouring atoms of a step's edge (Si–SiH₂Cl and Si–H)"], "about": "Plane-wave PAW DFT on slabs in the DFT code, with no zero-point terms. A learned potential proposed the structures, r²SCAN+rVV10 converged them, and any other method is a single point on those. This sort of step hasn't been checked against measurements. Where 17 of our saddles' energies from the gas were set against experiments, mostly for small molecules on silicon and metals, r²SCAN+rVV10 was off by 0.38 eV on average (70% of their mean size), and too low in 16. On the same structures the error was 0.30 eV (55%) in rev-vdW-DF2, 0.28 eV (51%) in RPBE. RPBE has no dispersion term, so can put a state that dispersion binds, as it does a large adsorbed molecule, far too high. The methods' agreement is therefore also counted without it. A value “on a cluster” is a hybrid's on the slab, corrected to the named method on a cluster that is cut from it, and so isn't independent of that hybrid's."}, {"for": ["(0001) with bilayer steps, at two neighbouring atoms of a step's edge (C–SiH₂Cl and C–H)"], "about": "Plane-wave PAW DFT on slabs in the DFT code, with no zero-point terms. A learned potential proposed the structures, r²SCAN+rVV10 converged them, and any other method is a single point on those. This sort of step hasn't been checked against measurements. Where 17 of our saddles' energies from the gas were set against experiments, mostly for small molecules on silicon and metals, r²SCAN+rVV10 was off by 0.38 eV on average (70% of their mean size), and too low in 16. On the same structures the error was 0.30 eV (55%) in rev-vdW-DF2, 0.28 eV (51%) in RPBE. RPBE has no dispersion term, so can put a state that dispersion binds, as it does a large adsorbed molecule, far too high. The methods' agreement is therefore also counted without it."}], "members": [{"member": "(000-1) with bilayer steps, at two neighbouring atoms of a step's edge (Si–SiH₂Cl and Si–H)", "r²SCAN+rVV10": 2.43, "CCSD(T) on a cluster": 2.48, "HSE06-D3(BJ)": 2.4, "rev-vdW-DF2": 2.26, "RPBE": 1.88, "ωB97M-V": 2.55}, {"member": "(0001) with bilayer steps, at two neighbouring atoms of a step's edge (C–SiH₂Cl and C–H)", "note": "Its own record lists a doubt.", "r²SCAN+rVV10": 3.32, "HSE06-D3(BJ)": 3.31, "rev-vdW-DF2": 3.1, "RPBE": 2.61, "ωB97M-V": 3.38}], "agreement": {"margin": 0.03, "all methods but CCSD(T) on a cluster and RPBE": {"on_each_member's_sign": {"agree": 2, "disagree": 0}, "on_each_pair's_order": {"agree": 1, "disagree": 0}}, "all methods": {"on_each_member's_sign": {"agree": 2, "disagree": 0}, "on_each_pair's_order": {"agree": 1, "disagree": 0}}, "HSE06-D3(BJ) against r²SCAN+rVV10": {"on_each_member's_sign": {"agree": 2, "disagree": 0}, "on_each_pair's_order": {"agree": 1, "disagree": 0}, "mean_difference": -0.02, "mean_absolute_difference_as_percent_of_the_mean_size": 0.7, "mean_absolute_difference_in_changes_between_members_as_percent_of_their_mean_size": 2.2}, "rev-vdW-DF2 against r²SCAN+rVV10": {"on_each_member's_sign": {"agree": 2, "disagree": 0}, "on_each_pair's_order": {"agree": 1, "disagree": 0}, "mean_difference": -0.195, "mean_absolute_difference_as_percent_of_the_mean_size": 6.8, "mean_absolute_difference_in_changes_between_members_as_percent_of_their_mean_size": 5.6}, "ωB97M-V against r²SCAN+rVV10": {"on_each_member's_sign": {"agree": 2, "disagree": 0}, "on_each_pair's_order": {"agree": 1, "disagree": 0}, "mean_difference": 0.09, "mean_absolute_difference_as_percent_of_the_mean_size": 3.1, "mean_absolute_difference_in_changes_between_members_as_percent_of_their_mean_size": 6.7}, "RPBE against r²SCAN+rVV10": {"on_each_member's_sign": {"agree": 2, "disagree": 0}, "on_each_pair's_order": {"agree": 1, "disagree": 0}, "mean_difference": -0.63, "mean_absolute_difference_as_percent_of_the_mean_size": 21.9, "mean_absolute_difference_in_changes_between_members_as_percent_of_their_mean_size": 18.0}}}]}